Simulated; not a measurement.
{"property": "binding of a point defect to a dislocation", "host": "Si", "host_structure": "diamond-cubic", "dislocation": "perfect screw dislocation", "burgers_vector": "1/2⟨110⟩, 3.85 Å long", "line": "⟨110⟩", "form": "glide set, reconstructed with a double period, which in r²SCAN lies 0.08 eV/Å above the lowest form found", "defect": "Hf in place of Si", "series": ["Substitutes for Si, and its vacancy, at the perfect screw dislocation (glide set) in Si, by defect", "Hf in place of Si at the dislocations of Si, by dislocation", "Substitutional Hf at the perfect screw dislocation (glide set) in diamond-cubic elements, by host"], "definition": "The defect's energy in the perfect crystal less that at its best place found at the core, each over the same cell without it, so that a positive value means attraction. The defect is defined by the atoms added and removed, and may take any shape. The main value has the Fermi level at the middle of each method's own gap, and on each side the charge that HSE06 makes stable there, among those found. The cores' own bands keep their filling.", "cell": "A periodic cell of 576 atoms, 15.4 Å long along the line, has two straight dislocations of opposite sign. Each lies 19 Å from the nearest other, and the cell was strained to cancel its mean stress, except along the line. They were begun undissociated, and the cell is too small for widely split partials. One dislocation takes the defect.", "method": "Plane-wave PAW DFT in our DFT code, at 0 K, with no vibrations or spin–orbit coupling. Every run has a cutoff of 330 eV (the middle of its fade, and below the program's default for many elements) and Gaussian smearing of 0.01 eV. r²SCAN relaxed the structures, at its own lattice. The values in HSE06 and a dielectric-dependent r²SCAN hybrid (8.5% exact exchange, which is 1/ε∞ in r²SCAN) are single points on those. Each supercell's energy follows our DFT code's search for lower electronic states, magnetic ones included. The reference is a perfect supercell of 576 atoms with the same length along the line. Forces are under 0.02 eV/Å, at the k-point (¼, ¼, ¼). Charged cells have Kumagai and Oba's correction, with r²SCAN's static permittivity (a mean of 11.7), and the two cells are aligned by the potential at the atoms farthest from the cores. A charge counts only where our own test finds its carriers bound to the defect, and not spread through the cell or along a core. A carrier that only a hybrid's own relaxation would trap is missed.", "search": "At the core the learned potential PET-MAD made 63 relaxations, from unlike sites and from random leaps. At each charge of the main search another learned potential relaxed 43 starts. DFT relaxed 13 structures: the lowest of those and some sites picked for their strain or bonding, and at other charges its own lowest and some with a bond opened. The perfect crystal was searched likewise, with 11 in DFT.", "known_errors": "This kind of calculation missed its small check against measurements. In Si, r²SCAN binds neutral O 44% and neutral B 90% more strongly than measured, and neutral Au 53% more weakly, though measurements average over sites. A weaker check of sites, mostly against images of nitride alloys, passed with 9 of 10: in eight cases in GaN, AlN and diamond (four from one experiment) r²SCAN puts the solute on the observed side of the core, as its size alone would, and in GaN it picks the dislocation that gathers more Al, but not the one that gathers more Mg. Binding energies in other hosts, and the charge levels, are unchecked. In 15 repeats, a cell with 1.8 times the atoms changed r²SCAN's binding by 0.025 eV (3%) on average, and by up to 0.08 eV (20%) for a charged dopant in GaAs. In 5, a longer line changed it by 0.016 eV (1%) on average. In 29 random cases, two searches from different seeds, one twice as wide and neither with exchanges of atoms, gave main values within 0.05 eV in 25. For a vacancy and an interstitial in SiC they differed by 0.6 and 0.7 eV (19 and 66%). In 6 cases the energy at some charge differed by over 0.1 eV, so the other charges and the levels are less sure. On 67 bindings in 14 semiconductors, r²SCAN in VASP differed by 0.024 eV (2%) on average, and at most by 0.18 eV (43%), for Cu in InP. That leaves out five in which VASP ended in another spin state, and those in which it gave no value. In 58 tests of r²SCAN, PBEsol and RPBE on small cells, these settings gave forces within 0.5% of those at 600 eV with the default cores.", "charge": {"at_the_core": 0, "in_the_perfect_crystal": 0}, "binding_energy_eV": {"r²SCAN": 1.69, "HSE06": 1.72, "dielectric-dependent r²SCAN hybrid": 1.66}, "agreement": "All find attraction. They span 0.06 eV, or 4% of their mean size.", "by_charge": {"+2": {"r²SCAN at the core": "leaves holes in a band", "r²SCAN in the perfect crystal": "9 Si at 2.57–3.16 Å, 0.0 μB, and metastable, as freeing carriers to a band gains 0.43 eV"}, "+1": {"r²SCAN at the core": "not calculated", "r²SCAN in the perfect crystal": "9 Si at 2.56–3.13 Å, 1.0 μB, and metastable, as freeing carriers to a band gains 0.43 eV"}, "0": {"r²SCAN at the core": "8 Si at 2.54–3.17 Å, 0.0 μB", "r²SCAN in the perfect crystal": "4 Si at 2.58–2.59 Å, 0.0 μB", "binding_eV": {"r²SCAN": 1.69, "HSE06": 1.72}}, "−2": {"r²SCAN at the core": "leaves electrons in a band", "r²SCAN in the perfect crystal": "leaves electrons in a band"}}, "charge_levels": {"about": "Transitions between the charges that count, in eV above the perfect crystal's valence edge, so with no shallow, hydrogen-like ones. HSE06 has only the charges that r²SCAN makes stable in or near its gap, at the core or in the crystal. The core's are given only within the window in which the clean core stays neutral, as judged by the clean array's bands and by opening a bond to trap two carriers.", "r²SCAN": {"crystal's_gap": 0.77, "in_the_perfect_crystal": "none found", "window": [0.21, 0.57], "at_the_core": "none found", "binding_eV_with_the_Fermi_level_at_the_window's_ends": [1.69, 1.69]}, "HSE06": {"crystal's_gap": 1.15, "in_the_perfect_crystal": "none found", "window": [0.22, 0.95], "at_the_core": "none found", "binding_eV_with_the_Fermi_level_at_the_window's_ends": [1.72, 1.72]}}, "by_place": {"about": "r²SCAN's binding at each unlike place that it relaxed, with the charge 0 there and in the perfect crystal.", "columns": ["x from the core's middle (Å)", "y", "the clean site's volume (% over the crystal's)", "nearest atoms", "binding (eV)"], "rows": [[0.0, -1.0, 4.5, "8 Si at 2.54–3.17 Å", 1.69], [0.9, 0.4, 4.7, "8 Si at 2.53–3.15 Å", 1.66], [3.0, 2.3, 1.9, "5 Si at 2.58–2.86 Å", 1.58], [1.1, 3.7, 1.9, "5 Si at 2.58–2.86 Å", 1.58], [1.2, -0.6, 4.7, "6 Si at 2.55–3.08 Å", 1.28], [0.2, -2.6, 4.9, "5 Si at 2.57–2.90 Å", 1.09], [-3.7, 0.8, -3.7, "7 Si at 2.58–3.18 Å", 0.55], [-9.3, -9.8, 0.1, "4 Si at 2.59 Å", 0.04, "between the dislocations"]]}, "structures_in_r²SCAN": {"about": "Of the main states. Atoms are given in Å from the guest, with z along the line, and at the core y normal to {111}. The crystal's nearest neighbours are 2.36 Å apart. A Löwdin charge depends on its basis, and suits only a comparison of the two places.", "clean_core": {"period_ang": 7.7, "in_7.70_ang_of_line": {"rings_of_3_4_5_or_7_atoms": {"5": 4, "7": 8}, "atoms_without_their_four_usual_neighbours": {}}, "shortest_and_longest_bonds_ang": {"Si–Si": [2.29, 2.52]}, "least_and_greatest_bond_angle_deg": [92, 126]}, "at_the_core": {"ang_from_the_core's_middle": 1.0, "clean_site's_Voronoi_volume_percent_over_the_crystal's": 4.5, "clean_site's_neighbours": {"Si": 4}, "electron's_potential_energy_at_the_clean_site_over_the_far_atoms'_eV": -0.15, "nearest_atoms": "8 Si at 2.54–3.17 Å", "ang_off_its_site": 1.02, "host_atoms_that_moved_over_0.3_bonds": 0, "Lowdin_charge_e": 0.52, "moment_added_to_the_cell_muB": 0.0, "atoms": ["Hf 0.00 0.00 0.00", "Si 0.75 -1.78 -1.64", "Si -0.48 1.57 -1.98", "Si 0.88 0.62 2.44", "Si 2.48 1.20 -0.52", "Si -2.66 0.69 -0.67", "Si 0.74 -1.75 2.40", "Si -2.67 -1.66 -0.17", "Si 1.83 -2.54 0.47", "Si -1.51 -2.44 1.91", "Si -1.51 -2.51 -1.98", "Si -0.79 1.58 3.67", "Si -0.62 3.85 -1.45", "Si 4.01 0.60 1.17"]}, "in_the_perfect_crystal": {"nearest_atoms": "4 Si at 2.58–2.59 Å", "ang_off_its_site": 0.01, "host_atoms_that_moved_over_0.3_bonds": 0, "Lowdin_charge_e": 0.87, "moment_added_to_the_cell_muB": 0.0, "relaxation_volume_from_the_cell's_pressure_ang3": 14.7, "atoms": ["Hf 0.00 0.00 0.00", "Si 1.23 -0.87 2.10", "Si 1.23 -0.87 -2.10", "Si -2.43 -0.87 0.00", "Si 0.01 2.59 0.00", "Si 0.00 0.00 3.89", "Si 0.00 0.00 -3.89", "Si -3.38 0.00 1.96", "Si -1.12 3.19 1.96", "Si -3.38 0.00 -1.96", "Si -1.12 3.19 -1.96", "Si 2.27 3.19 0.00", "Si -2.25 -3.20 0.00", "Si 3.40 0.00 1.95", "Si 3.40 0.00 -1.95", "Si 1.14 -3.20 1.95", "Si 1.14 -3.20 -1.95"]}}, "run_times": ["r²SCAN relaxation of the host alone in the dipole's cell, with a search for lower electronic states, in our DFT code (576 atoms): 301 s on 32 vCPUs (AMD EPYC).", "a search of a defect's sites and shapes, with the learned potential PET-MAD, 2 runs (576 atoms): 361 to 378 s each on 16 vCPUs (AMD EPYC, Intel Xeon).", "r²SCAN relaxation of the defect in the dipole's cell, with a search for lower electronic states, in our DFT code, 13 runs (576 atoms): 43 to 55 s each on one H100.", "relaxations with a learned potential, and not DFT, 7 runs (576 atoms): 5 to 17 s each on one shared H100.", "HSE06 single point of the defect in the dipole's cell, with a search for lower electronic states, in our DFT code (576 atoms): 58 s on one H100.", "HSE06 single point of the host alone in the dipole's cell, with a search for lower electronic states, in our DFT code (576 atoms): 44 s on one H200.", "r²SCAN relaxation of carriers that the clean core traps, in the dipole's cell, with a search for lower electronic states, in our DFT code, 2 runs (576 atoms): 362 to 719 s each on 32 vCPUs (AMD EPYC).", "dielectric-dependent r²SCAN hybrid single point of the defect in the dipole's cell, with a search for lower electronic states, in our DFT code (576 atoms): 74 s on one H100.", "dielectric-dependent r²SCAN hybrid single point of the host alone in the dipole's cell, with a search for lower electronic states, in our DFT code (576 atoms): 59 s on one H200.", "r²SCAN relaxation of the host alone in the perfect supercell, with a search for lower electronic states, in our DFT code (576 atoms): 321 s on 32 vCPUs (AMD EPYC).", "r²SCAN relaxation of the defect in the perfect supercell, with a search for lower electronic states, in our DFT code, 11 runs (576 atoms): 37 to 54 s each on one H100.", "HSE06 single point of the defect in the perfect supercell, with a search for lower electronic states, in our DFT code, 2 runs (576 atoms): 53 to 64 s each on one H100.", "HSE06 single point of the host alone in the perfect supercell, with a search for lower electronic states, in our DFT code (576 atoms): 47 s on one H100.", "dielectric-dependent r²SCAN hybrid single point of the defect in the perfect supercell, with a search for lower electronic states, in our DFT code (576 atoms): 70 s on one H100.", "dielectric-dependent r²SCAN hybrid single point of the host alone in the perfect supercell, with a search for lower electronic states, in our DFT code (576 atoms): 56 s on one H200."]}